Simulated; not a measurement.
{"formula": "K3NpZr2S6", "space_group": "C2/m", "property": "plasma frequency and Fermi velocity", "method": {"name": "r²SCAN", "program": "The DFT code and BoltzTraP2 26.3.1", "known_error": "In our tests on 28 metals, its plasma frequencies missed the measured ones by 13% in the median and were mostly too high, most of all in the magnets Fe and FeSn, at 1.7 and 2.6 times the measured."}, "notes": ["BoltzTraP2 interpolated the bands from 306 irreducible k-points. The sums over the Fermi surface are at 300 K, without spin–orbit coupling. The plasma frequency is Drude's, unscreened. All electrons are taken to have one mean free path λ, which isn't calculated. Correlations that make electrons heavier are left out.", "In reality an actinide's 5f bands are much changed by spin–orbit coupling and by correlation, which are left out, so these figures are only a rough guide wherever those bands reach the Fermi level.", "These are the figures of the magnetic order that is given, and can change much with that order.", "The remaining notes are on the crystal's structure and ground state.", "A partly filled 5f shell has several states in r²SCAN, and a calculation can end in one that is up to 0.1 eV per atom above the lowest, with another gap and another ranking of the magnetic orders. In our tests, r²SCAN's volumes for metals with moments on uranium, plutonium or americium ran from 6% too small to 15% too large.", "The ground state's moments on neptunium are the spins alone, without the orbital moments that spin–orbit coupling brings. The real moments on neptunium, and their order, may be quite different, and in many such metals they vanish.", "DFT can miss strong correlation in the 5f bands of neptunium, so the real states at the Fermi level may be quite different.", "r²SCAN can give a metal moments that are too large, or that the real one lacks, and can choose the wrong order."], "caution": "Some of these results are doubtful; see the notes after them.", "values": {"plasma_frequency_eV": 1.46, "rms_fermi_velocity_1e5_m_per_s": 3.25, "resistivity_times_mean_free_path_1e-16_ohm_m2": 77.4, "lowest_plasma_frequency_eV": 0.56, "highest_plasma_frequency_eV": 2.39, "resistivity_times_mean_free_path_along_best_axis_1e-16_ohm_m2": 29.3, "resistivity_times_mean_free_path_along_worst_axis_1e-16_ohm_m2": 468}, "structure": {"cell": {"a": 6.758, "b": 11.584, "c": 7.705, "beta": 106.64}, "sites": [["K", "2a", 0, 0, 0], ["K", "4g", 0, 0.3346, 0], ["Np", "2d", 0, 0.5, 0.5], ["Zr", "4h", 0, 0.1595, 0.5], ["S", "4i", 0.222, 0, 0.7067], ["S", "8j", 0.2431, 0.3251, 0.7001]], "relaxed_in": "r²SCAN", "starting_structure": "a calculated one from the Alexandria database"}, "ground_state": {"method": "r²SCAN", "program": "dft", "energy_above_hull_meV_per_atom": 26, "magnetic_order": "antiferromagnetic"}, "notes_on_the_results": {"notes": ["The plasma frequency is 2.39 eV along a, 0.60 along b and 0.56 normal to the ab plane, with a root mean square of 1.46. On their own k-mesh, these sums have 0.19 states per eV and atom at the Fermi level.", "The resistivity times λ is 29.3 × 10⁻¹⁶ Ω m² along a, 397 along b and 468 normal to the ab plane, with a harmonic mean of 77.4.", "Its free electrons move almost only along one direction. Such a metal often opens a gap by a Peierls distortion, which needs a larger cell or less symmetry than the relaxation allows."]}, "run_times": {"this_property": ["r²SCAN single point with band energies, 5 runs (24 atoms, 180 k-points, spin-polarised): from 3.9 min (bands at 113 k-points) to 15 min (bands at 320 k-points) on 16 vCPUs (Intel Xeon), summing to 44 min.", "BoltzTraP2, band interpolation and Boltzmann transport, 3 runs (24 atoms, 12 bands): from 2 s (44 irreducible k-points) to 3 s (306 irreducible k-points) on 4 vCPUs (Intel Xeon), summing to 7 s.", "Together these used 12 vCPU-hours."]}}